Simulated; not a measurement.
{"subject": "Diffusion of one Rh adatom at a B step (with a triangular microfacet) of Ti(0001)", "series": ["Adatoms at a B step (with a triangular microfacet) of Ti(0001), in which the adatom changes", "Rh adatoms at a B step (with a triangular microfacet) of metals' close-packed faces, in which the substrate's metal changes"], "substrate": "The cell has Ti₁₀₈ and one adatom, in 8.70 × 20.62 Å at 90°, and is 25.3 Å high. It was cut from the hcp crystal (a = 2.901 Å in PBEsol, and r²SCAN+rVV10's c/a of 1.580), with close-packed rows along x, and its lowest 54 atoms are held. The slab is the vicinal (1 0 -1 8) face, whose straight steps have no kinks and lie only four or five rows apart. In PBEsol the slab's moments of over 0.3 μB are of both signs. The clean slab was relaxed in each semilocal method, also from one random shake, which found nothing lower by over 0.02 eV. No other reconstruction was tried, whatever the real face does.", "method": {"PBEsol": "Plane-wave PAW in the DFT code, with a cutoff of 420 eV (the middle of a smooth one), 4 × 2 k-points shifted off Γ, Gaussian smearing of 0.15 eV extrapolated to zero, and a dipole correction. Spin is collinear, with a free moment. Each site and saddle is converged to 0.03 eV/Å on DFT's own forces, and each saddle's DFT curvature along its path is negative or nearly zero, unless a doubt says otherwise. Forces had an SCF tolerance of 1e-6 eV an atom, which is looser than the default. Each energy had the default, and the program's search for lower electronic states. In a magnetic slab that search keeps the order of the slab's moments.", "r²SCAN+rVV10": "Converged in the same way at its own lattice constant (+0.9%), with a cutoff of 450 eV. PBEsol's points didn't give its barriers, so it had a search of its own, from those paths.", "RPBE": "Converged in the same way at its own lattice constant (+2.3%), with a cutoff of 420 eV. PBEsol's points didn't give its barriers, so it had a search of its own, from those paths.", "search": "The learned potential PET-MAD-S v1.6.0 and then PET-OMAD-S v1.0.0, corrected to this case's 44 PBEsol points, proposed the structures. From 21 unlike places it found 5 sites and traced 5 paths between sites, and 1 exchange with one surface atom, of which DFT followed the lowest if it came within about 0.6 eV of the hops. Every energy here is DFT's, but which sites a saddle joins, and the stability of each point in other directions, rest on that corrected potential.", "left_out": "The energies have no zero-point or thermal part, and no spin–orbit coupling. The cell is neutral, and the surface has no defects but those named."}, "known_errors": ["Against 5 measured barriers along steps, r²SCAN+rVV10's median error is 35% (0.27 eV), and against 10 measured Ehrlich–Schwoebel barriers it is 0.15 eV (120% of their mean size), with 0.68 eV the worst. PBEsol's are 39% and 136%, and RPBE's 30% and 98%. Always guessing the median measured value would err by 18% and 0.05 eV (44%), so both miss our marks. It was noticed afterwards that one measured descent probably counts from a trap at the step's brink. Counted so, r²SCAN+rVV10's median error falls to 0.10 eV (85%), which still misses. Real steps have kinks, at which descent can be easier. On flat faces, mostly of metals, r²SCAN+rVV10's barriers have a median error of 26% against 87 measurements, which misses our mark of 20%.", "Against 26 measured adsorption energies of metal atoms, nearly all on metals, r²SCAN+rVV10's median error is 26% (0.53 eV; always guessing the measured median gives 15%), and it binds too strongly in 21. That misses our mark of 10%.", "A harder search from other starts, begun on another potential, was made for 7 random cases of this sort (1 slower one had not ended, and may do worse). It changed none of 27 barriers by over 0.03 eV, and 1 more had a value in only one of the searches. Rearranged structures are only met by chance, and it met one over 0.1 eV below the usual search's lowest in none of those cases.", "In 4 random cases at steps, one more layer with a finer k-mesh and more vacuum changed barriers by a mean of 0.02 eV (4% of their mean size) and at most 0.05 eV, and adsorption energies by a mean of 0.01 eV (1% or less of their mean size) and at most 0.01 eV. It changed one case's Ehrlich–Schwoebel barriers by more, from +0.09 to -0.06 eV by a hop, and from -0.07 to -0.16 by exchange. Wider terraces weren't tried. "], "meanings": "An adsorption energy is from the clean slab and the free atom, and is negative where the atom binds. The terrace's hop runs along the step, between the first and second rows behind the edge's own. A barrier for descending counts from the lowest site at the brink, or from the terrace's if the brink has none. An Ehrlich–Schwoebel barrier is the descent's saddle less that of the terrace's hop. In an exchange the adatom takes the place of an atom of the edge, and pushes it out to the step's foot. Exchange on the terrace and along the foot isn't covered, though on some (100) faces it is the terrace's easier move.", "doubts": ["Some of these results are doubtful; see the notes after them."], "energies_eV": {"barrier for hopping on the terrace": {"PBEsol": 0.261, "RPBE": 0.212}, "barrier for hopping along the step's foot": {"PBEsol": 0.177, "r²SCAN+rVV10": 0.135, "RPBE": 0.097}, "barrier for descending by a hop": {"PBEsol": 1.571, "r²SCAN+rVV10": 1.329, "RPBE": 1.404}, "Ehrlich–Schwoebel barrier, by a hop": {"PBEsol": 1.385, "RPBE": 1.149}, "barrier for descending by exchange": {"PBEsol": 0.234, "r²SCAN+rVV10": 0.241, "RPBE": 0.385}, "Ehrlich–Schwoebel barrier, by exchange": {"PBEsol": 0.048, "RPBE": 0.131}, "energy at the step's foot, from the terrace": {"PBEsol": -0.445, "RPBE": -0.305}, "adsorption energy at the step's foot": {"PBEsol": -8.074, "r²SCAN+rVV10": -7.142, "RPBE": -6.462}}, "not_found": ["r²SCAN+rVV10 has no barrier for hopping on the terrace, as its search found no stable site or no path for that."], "agreement_between_methods": ["The barrier for hopping along the step's foot spans 0.080 eV among these 3 methods, or 59% of their mean size.", "The adsorption energy at the step's foot spans 1.612 eV among these 3 methods, or 22% of their mean size.", "Of descent by a hop and descent by exchange, descent by exchange is lower in PBEsol, r²SCAN+rVV10 and RPBE.", "They agree on the sign of each energy that more than one of them gives."], "rates_per_second": {"about": "At 25, 100, 250 and 400 °C, for crossing one copy of that saddle from the site that its barrier counts from, by transition-state theory with no tunnelling or recrossing. Every method takes PBEsol's prefactors, which treat the adatom alone, on a held slab, as a quantum harmonic oscillator. The prefactors haven't been checked against measurements, and an error of 0.1 eV in a barrier changes a rate 49-fold at 25 °C and 5.6-fold at 400 °C.", "hopping on the terrace": {"prefactor": "2.6e12, 2.6e12, 2.5e12, 2.5e12 (from vibrations of 2.2, 2.8 and 6.1 THz at the site, and 2.6 and 5.9 THz across the saddle)", "PBEsol": "9.9e7, 7.6e8, 7.8e9, 2.8e10", "RPBE": "6.7e8, 3.5e9, 2.3e10, 6.6e10", "fastest_over_slowest": "6.7, 4.6, 3, 2.3"}, "hopping along the step's foot": {"prefactor": "2.6e12, 2.6e12, 2.5e12, 2.5e12 (assumed to be that for hopping on the terrace, so these rates may be tenfold off or more)", "note": "The barrier is under 3 kT from 250 °C in r²SCAN+rVV10 and RPBE. The motion is then no longer by separate hops, and the rate is only a scale.", "PBEsol": "2.6e9, 1.0e10, 5.0e10, 1.2e11", "r²SCAN+rVV10": "1.3e10, 3.8e10, 1.3e11, 2.5e11", "RPBE": "5.9e10, 1.3e11, 3.0e11, 4.8e11", "fastest_over_slowest": "23, 12, 5.9, 4"}, "descending by a hop": {"prefactor": "2.2e12, 2.2e12, 2.2e12, 2.2e12 (from vibrations of 2.1, 3.0 and 6.1 THz at the site, and 3.4 and 5.3 THz across the saddle)", "PBEsol": "6.2e-15, 1.3e-9, 1.6e-3, 3.8e0", "r²SCAN+rVV10": "7.7e-11, 2.5e-6, 3.5e-1, 2.5e2", "RPBE": "4.1e-12, 2.4e-7, 6.6e-2, 6.8e1", "fastest_over_slowest": "1.2e4, 1.9e3, 2.1e2, 65"}, "descending by exchange": {"prefactor": "2.6e12, 2.6e12, 2.5e12, 2.5e12 (assumed to be that for hopping on the terrace, so these rates may be tenfold off or more)", "PBEsol": "2.8e8, 1.8e9, 1.4e10, 4.5e10", "r²SCAN+rVV10": "2.2e8, 1.4e9, 1.2e10, 4.0e10", "RPBE": "8.0e5, 1.6e7, 5.0e8, 3.3e9", "fastest_over_slowest": "3.6e2, 1.1e2, 28, 14"}}, "sites_and_saddles_in_PBEsol": {"terrace site": {"nearest_neighbours_A": "1 Ti at 2.33, 1 Ti at 2.39, 1 Ti at 2.40", "distance_beyond_the_edge's_row_A": -3.52, "height_over_the_edge's_row_A": 1.78, "most_displaced_atom_of_the_slab": "Ti, by 0.13 Å", "adatom's_Hirshfeld_moment_muB_along_the_top_layer's": 0.0, "change_in_the_work_function_eV": -0.02, "atoms_around_the_adatom_A": "Rh 0.00 0.00 0.00; Ti 0.01 -1.17 -2.02; Ti -1.42 1.33 -1.39; Ti 1.43 1.32 -1.39; Ti -2.81 -1.18 -1.83; Ti 2.82 -1.18 -1.83; Ti 0.01 3.75 -0.96; Ti -1.49 0.06 -3.90; Ti 1.50 0.06 -3.90"}, "saddle on the terrace": {"energy_over_the_terrace_site_eV": 0.261, "nearest_neighbours_A": "1 Ti at 2.32, 2 Ti at 2.43", "distance_beyond_the_edge's_row_A": -3.91, "height_over_the_edge's_row_A": 1.82, "most_displaced_atom_of_the_slab": "Ti, by 0.14 Å", "adatom's_Hirshfeld_moment_muB_along_the_top_layer's": 0.0, "change_in_the_work_function_eV": -0.01, "adatom's_rough_share_of_the_motion_along_the_path": 0.71, "atoms_around_the_adatom_A": "Rh 0.00 0.00 0.00; Ti 0.00 1.82 -1.44; Ti 1.39 -0.78 -1.84; Ti -1.39 -0.77 -1.84; Ti 2.87 1.69 -1.21; Ti -2.88 1.69 -1.21; Ti 0.00 0.41 -3.89; Ti 0.00 -3.37 -2.35"}, "site at the brink": {"energy_over_the_terrace_site_eV": 0.075, "nearest_neighbours_A": "1 Ti at 2.33, 1 Ti at 2.37, 1 Ti at 2.40", "distance_beyond_the_edge's_row_A": -0.96, "height_over_the_edge's_row_A": 1.68, "most_displaced_atom_of_the_slab": "Ti, by 0.19 Å", "adatom's_Hirshfeld_moment_muB_along_the_top_layer's": 0.0, "change_in_the_work_function_eV": 0.05, "atoms_around_the_adatom_A": "Rh 0.00 0.00 0.00; Ti 0.06 -1.22 -1.99; Ti -1.37 1.33 -1.41; Ti 1.46 1.30 -1.39; Ti -2.76 -1.07 -1.71; Ti 2.92 -1.09 -1.72; Ti -1.43 -0.03 -3.86; Ti 1.58 -0.03 -3.85; Ti 0.07 2.41 -3.44"}, "saddle of the descent by a hop": {"energy_over_the_terrace_site_eV": 1.646, "nearest_neighbours_A": "2 Ti at 2.25", "distance_beyond_the_edge's_row_A": 0.79, "height_over_the_edge's_row_A": 1.27, "most_displaced_atom_of_the_slab": "Ti, by 0.19 Å", "adatom's_Hirshfeld_moment_muB_along_the_top_layer's": -0.01, "change_in_the_work_function_eV": 0.06, "adatom's_rough_share_of_the_motion_along_the_path": 0.85, "atoms_around_the_adatom_A": "Rh 0.00 0.00 0.00; Ti 1.62 -0.47 -1.48; Ti -1.62 -0.47 -1.48; Ti 0.00 -2.85 -1.71; Ti 0.00 0.58 -3.34; Ti -1.47 2.90 -2.66; Ti 1.47 2.90 -2.66"}, "saddle of the descent by exchange": {"energy_over_the_terrace_site_eV": 0.309, "nearest_neighbours_A": "1 Ti at 2.37, 1 Ti at 2.42, 1 Ti at 2.51, 1 Ti at 2.58", "distance_beyond_the_edge's_row_A": -1.04, "height_over_the_edge's_row_A": 1.43, "most_displaced_atom_of_the_slab": "Ti, by 0.68 Å", "adatom's_Hirshfeld_moment_muB_along_the_top_layer's": 0.0, "change_in_the_work_function_eV": 0.01, "adatom's_rough_share_of_the_motion_along_the_path": 0.26, "atoms_around_the_adatom_A": "Rh 0.00 0.00 0.00; Ti -0.80 1.97 -1.06; Ti 0.96 -1.43 -1.70; Ti 1.87 1.16 -1.22; Ti -1.93 -0.93 -1.44; Ti -0.46 0.11 -3.42; Ti -3.60 1.42 -1.17; Ti 0.76 2.56 -3.16"}, "site at the step's foot": {"energy_over_the_terrace_site_eV": -0.445, "nearest_neighbours_A": "1 Ti at 2.34, 1 Ti at 2.38, 2 Ti at 2.50", "distance_beyond_the_edge's_row_A": 1.85, "height_over_the_edge's_row_A": -0.4, "most_displaced_atom_of_the_slab": "Ti, by 0.54 Å", "adatom's_Hirshfeld_moment_muB_along_the_top_layer's": 0.0, "change_in_the_work_function_eV": 0.04, "atoms_around_the_adatom_A": "Rh 0.00 0.00 0.00; Ti 0.00 -2.32 0.29; Ti 0.00 1.82 -1.53; Ti 1.43 -0.77 -1.90; Ti -1.43 -0.77 -1.90; Ti 2.85 -1.91 0.02; Ti -2.85 -1.91 0.02; Ti -2.85 1.51 -1.22; Ti 2.85 1.51 -1.22; Ti 0.00 -3.27 -2.40"}, "saddle along the step's foot": {"energy_over_the_terrace_site_eV": -0.268, "nearest_neighbours_A": "1 Ti at 2.38, 2 Ti at 2.55, 2 Ti at 2.59", "distance_beyond_the_edge's_row_A": 1.96, "height_over_the_edge's_row_A": -0.27, "most_displaced_atom_of_the_slab": "Ti, by 0.17 Å", "adatom's_Hirshfeld_moment_muB_along_the_top_layer's": 0.0, "change_in_the_work_function_eV": 0.11, "adatom's_rough_share_of_the_motion_along_the_path": 0.42, "atoms_around_the_adatom_A": "Rh 0.00 0.00 0.00; Ti -0.01 -0.88 -2.21; Ti 1.42 -2.12 -0.09; Ti -1.44 -2.11 -0.09; Ti 1.43 1.57 -1.48; Ti -1.45 1.57 -1.47; Ti 2.93 -0.92 -2.07; Ti -2.96 -0.93 -2.07; Ti -0.01 1.30 -3.85; Ti -0.01 4.09 -0.92"}}, "clean_surface": {"work_function_eV": {"PBEsol": 4.04, "r²SCAN+rVV10": 3.88, "RPBE": 3.73}, "largest_Hirshfeld_moment_of_an_atom_muB": {"PBEsol": 0.6, "r²SCAN+rVV10": 1.8, "RPBE": 1.23}}, "free_atom": {"moment_muB": {"PBEsol": 3.0, "r²SCAN+rVV10": 3.0, "RPBE": 3.0}}, "notes_on_the_results": {"doubts": ["The search in r²SCAN+rVV10 ended with a site or path that DFT hadn't converged and that might change a barrier.", "The separate search in r²SCAN+rVV10 gave a lower barrier for descending by a hop. Its saddle isn't quite PBEsol's, so the difference may be a missed path's, and not the functional's."]}, "run_times": ["r²SCAN+rVV10 relaxation of a bulk metal in the DFT code (2 atoms): 12 s on 8 vCPUs (AMD EPYC).", "r²SCAN+rVV10 relaxation of a clean slab (108 atoms): 9,922 s on 16 vCPUs (AMD EPYC).", "PBEsol relaxation of a bulk metal in the DFT code (2 atoms): 9 s on 8 vCPUs (AMD EPYC).", "PBEsol relaxation of a clean slab, 2 runs (108 atoms): 1,695 to 2,604 s each on 16 vCPUs (AMD EPYC, Intel Xeon).", "search for sites and paths on the learned potential PET-MAD-S v1.6.0 (109 atoms): 516 s on 8 vCPUs (Intel Xeon).", "PBEsol single points that steer the search in the DFT code, 7 runs (109 atoms): 1,709 to 7,958 s each on 16 vCPUs (AMD EPYC, AMD EPYC 9755, Intel Xeon, Intel Xeon 6975P-C).", "search for sites and paths on the learned potential PET-OMAD-S v1.0.0, corrected to the DFT points so far, 10 runs (109 atoms): 309 to 1,106 s each on 8 vCPUs (AMD EPYC, Intel Xeon).", "PBEsol points that settle a minimum, and its search for lower states, in the DFT code, 3 runs (109 atoms): 2,809 to 3,527 s each on 16 vCPUs (AMD EPYC).", "PBEsol points that settle a saddle, and its search for lower states, in the DFT code, 5 runs (109 atoms): 2,922 to 4,040 s each on 32 vCPUs (AMD EPYC, AMD EPYC 9755).", "PBEsol single point of a clean slab, with the search for lower states, in the DFT code (108 atoms): 4,026 s on 16 vCPUs (Intel Xeon 6975P-C).", "PBEsol states of a free atom in the DFT code (1 atoms): 15 s on 8 vCPUs (AMD EPYC).", "PBEsol single points for the adatom's vibrations in the DFT code, 4 runs (109 atoms): 2,713 to 4,165 s each on 16 vCPUs (AMD EPYC 9755).", "r²SCAN+rVV10 single point of a clean slab, with the search for lower states, in the DFT code (108 atoms): 2,130 s on 16 vCPUs (AMD EPYC).", "r²SCAN+rVV10 states of a free atom in the DFT code (1 atoms): 35 s on 8 vCPUs (AMD EPYC).", "r²SCAN+rVV10 points that settle a minimum, and its search for lower states, in the DFT code, 4 runs (109 atoms): 1,277 to 3,248 s each on 32 vCPUs (AMD EPYC, Intel Xeon).", "r²SCAN+rVV10 points that settle a saddle, and its search for lower states, in the DFT code, 8 runs (109 atoms): 1,474 to 31,240 s each on 32 vCPUs (AMD EPYC, Intel Xeon, Intel Xeon 6975P-C).", "r²SCAN+rVV10 single points that steer the search in the DFT code, 4 runs (109 atoms): 1,465 to 4,122 s each on 32 vCPUs (AMD EPYC, Intel Xeon).", "r²SCAN+rVV10 single points that steer the search in the DFT code (109 atoms): 4,513 s on 16 vCPUs (Intel Xeon).", "r²SCAN+rVV10 points that settle a saddle, and its search for lower states, in the DFT code, 3 runs (109 atoms): 5,278 to 6,074 s each on 16 vCPUs (AMD EPYC, Intel Xeon, Intel Xeon 6975P-C).", "r²SCAN+rVV10 points that settle a saddle, and its search for lower states, in the DFT code (109 atoms): 752 s on one H100.", "RPBE relaxation of a bulk metal in the DFT code (2 atoms): 9 s on 8 vCPUs (AMD EPYC).", "RPBE relaxation of a clean slab, 2 runs (108 atoms): 930 to 3,519 s each on 16 vCPUs (Intel Xeon).", "RPBE single point of a clean slab, with the search for lower states, in the DFT code (108 atoms): 2,625 s on 16 vCPUs (AMD EPYC 9755).", "RPBE states of a free atom in the DFT code (1 atoms): 13 s on 8 vCPUs (AMD EPYC).", "RPBE points that settle a minimum, and its search for lower states, in the DFT code, 3 runs (109 atoms): 1,788 to 2,865 s each on 16 vCPUs (AMD EPYC, Intel Xeon).", "RPBE points that settle a saddle, and its search for lower states, in the DFT code, 3 runs (109 atoms): 1,795 to 8,448 s each on 16 vCPUs (AMD EPYC, Intel Xeon).", "RPBE points that settle a saddle, and its search for lower states, in the DFT code (109 atoms): 5,103 s on 32 vCPUs (Intel Xeon).", "RPBE single points that steer the search in the DFT code (109 atoms): 2,025 s on 16 vCPUs (Intel Xeon)."]}